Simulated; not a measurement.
{"formula": "CsRb2MgCl5", "space_group": "Immm", "property": "refractive index and optical absorption", "method": {"name": "r²SCAN+rVV10 by independent particles, moved to HSE06's gap, without excitons, local fields, phonons or spin–orbit coupling", "program": "dft", "known_error": "In our tests on 54 crystals with direct gaps over 1.2 eV, it missed the refractive index measured below the gap by 3% on average, while Abbe numbers were about a quarter too high, and absorption near the edge was often only half the measured."}, "notes": ["The onsets rest on HSE06's gap, which is too narrow in such halides, and leave out excitons, which lower a real edge and so take back part of that error. In our tests on five, that gap lay from 1.5 eV under the measured edge of absorption to 0.3 above it.", "The remaining notes are on the crystal's structure and ground state.", "The gap of a halide in r²SCAN+rVV10 is typically 25 to 35% too narrow, by our tests."], "values": {"refractive_index_at_long_wavelengths": 1.61, "electronic_permittivity": 2.59, "refractive_index_at_589_nm": 1.63, "refractive_index_at_589_nm_by_polarisation": {"along a": 1.63, "along b": 1.62, "along c": 1.63}, "birefringence_at_long_wavelengths": 0.008, "birefringence_at_589_nm": 0.009, "abbe_number": 52, "onset_of_direct_absorption_at_1_per_μm_eV": 6.29, "onset_above_band_gap_eV": 0.2, "onset_of_direct_absorption_at_10_per_μm_eV": 7.1, "direct_absorption_at_589_nm_per_μm": 0, "efficiency_of_an_ideal_solar_cell_0.5_μm_thick_by_direct_absorption_percent": 0.0}, "structure": {"cell": {"a": 4.936, "b": 7.466, "c": 15.1}, "sites": [["Cs", "2a", 0, 0, 0], ["Rb", "4j", 0.5, 0, 0.2891], ["Mg", "2c", 0.5, 0.5, 0], ["Cl", "2d", 0.5, 0, 0.5], ["Cl", "8l", 0, 0.2367, 0.38]], "relaxed_in": "r²SCAN+rVV10", "starting_structure": "a calculated one from the Alexandria database"}, "ground_state": {"method": "r²SCAN+rVV10", "program": "dft", "energy_above_hull_meV_per_atom": 9, "magnetic_order": "none"}, "notes_on_the_results": {"notes": ["Every transition is moved up by 0.82 eV, which makes the least direct gap 6.11 eV, as in HSE06. That is also its band gap, to within 0.02 eV.", "The transition across r²SCAN+rVV10's least direct gap, at Γ, is forbidden or nearly so: its Kane energy 2|p|²/m is under 0.01 eV. The first transition at that point whose mean Kane energy is 1 eV or more lies 0.04 eV higher.", "Some polarisation reaches 1 per μm at 6.17 eV, and at 6.45 eV all of them do, a spread of 0.28 eV. By axis, it is first reached at 6.45 eV along a, 6.17 eV along b and 6.42 eV along c.", "Up to 13 eV, the mean ε₂, smoothed by 0.1 eV, has peaks of 2.9 at 8.9 eV and 3.7 at 10.6 eV."]}, "run_times": {"this_property": ["HSE06 single point with band energies (9 atoms, 32 k-points, bands at 3 k-points): 19 s on 16 vCPUs (Intel Xeon).", "r²SCAN+rVV10 single point with independent-particle optics (9 atoms, 60 k-points, 30-point k-mesh for the optics, 85 bands, k·p interpolation between the k-points): 25 s on 4 vCPUs (AMD EPYC).", "r²SCAN+rVV10 single point with independent-particle optics (9 atoms, 60 k-points, 1 k-point for the optics, 27 empty bands): 18 s on 4 vCPUs (AMD EPYC).", "Together these used 7.9 vCPU-minutes."]}}